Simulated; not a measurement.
{"film": "amorphous SiO₂ of ordinary density, built by bond switching", "guest": "Cu", "charge": "0", "method": "Plane-wave PAW DFT in our DFT code, at Γ, in fixed periodic cells with one added atom of the guest. Many starts were proposed by a learned potential, and r²SCAN found every structure here, with a cutoff of 330 eV, coarse grids and a held total spin. Energies are single points at those structures, with a free spin and the program's search for lower electronic states, in r²SCAN, r²SCAN+rVV10 and PBEsol at 570 eV, and in HSE06 and DD-PBE0 at 510 eV. (The cutoffs are smooth, and the program's warnings quote their upper ends, 10% higher.) Another method may prefer another site, spin or path than r²SCAN's. DD-PBE0 is PBE0 with 1/ε∞ of exact exchange, here 0.47. A full shell with a wide gap was tested for a magnetic state only in r²SCAN. There is no spin–orbit coupling, and no thermal or zero-point term. A cell's highest filled and lowest empty Kohn–Sham levels are given where they lie at the guest, shifted for its images, which can put them outside the gap.", "cells": "The film is modelled by 5 periodic cells, with no surface, which were chosen from 12 for a low energy and a wide gap. Each was built from chosen groups, with no dangling bond, by Wooten, Winer and Weaire's bond switching on our own rough springs, at a chosen 2.2 g/cm³, so its chemistry is assumed, and a deposited film has more defects. The learned potential PET-MAD-S 1.6 then relaxed each, with or without a brief anneal, and kept whichever of 50 or more local disturbances lowered it, and r²SCAN+rVV10 relaxed it to zero stress. This record uses 2 of them.", "check_against_measurements": "This film and charge haven't been checked. In the method's main check, which it missed, singly charged ions' barriers in SiO₂ and As₂Se₃ were about a quarter too low. Six looser comparisons were from 56% too low to 31% too high, and four disputed or doubtful measurements were missed by factors of 2 to 9.", "known_errors": "Cells' barriers scatter by a median 21% of their mean. A missed chain leaves a barrier too high, and a missed site too low. Searched twice as hard from another seed, 11 barriers under 2.8 eV moved by a mean of 7% (37% at worst). Higher ones are usually too high: 11 moved by a mean of 12% (39% at worst), mostly downwards. The RPA, at r²SCAN's structures, differed from 113 full shells' barriers by a mean of 4%, and VASP's r²SCAN from 14 barriers by 1%. In cells four times as large, 9 barriers at charge +1 moved by a mean of 1.4%, and 3 other saddles weren't found again. Real films have rarer and deeper traps, and other defects, than a few small cells do.", "film_alone": {"atoms_in_a_cell": {"Si": 36, "O": 72}, "density_g_per_cm3": 2.27, "r²SCAN_permittivity_at_Γ_as_a_median_of_three_cells": {"static": 3.81, "optical": 2.13}, "gap_at_Γ_eV": {"r²SCAN": 6.45, "r²SCAN+rVV10": 6.32, "PBEsol": 5.72, "HSE06": 7.55, "DD-PBE0": 10.63}}, "definitions": "A cell's barrier is the highest top on the lowest chain of hops found that takes the guest from its lowest site to a site at least 10 Å away, and counts from the lowest site. The search, in r²SCAN, pulled the guest from the low sites in many directions, ran elastic bands between some of them, converged the saddles that mattered, and relaxed to both sides of each. The other methods were run only at the first site and r²SCAN's one or two highest tops, so they can miss their own highest. It's that atom's own barrier, with no field and no other defect. The charge is the whole cell's, and the barrier has no correction for its images. The film's strain energy is that of its atoms as they stand, with the guest taken away, over the untouched film. Its lasting change compares the last site with the first, each emptied and relaxed. Two of the film's atoms count as bonded up to 0.33 Å over their covalent radii's sum, unless both are Si, Ge, B or P and they share two or more N, O or C neighbours. A bond is listed as broken or made only if their distance also changes by over 0.5 Å, and a metal's contacts with metals, Si or Ge aren't listed.", "this_charge's_mean_energy_over_the_stablest_at_mid-gap_eV": {"r²SCAN": 1.28, "HSE06": 1.72}, "mean_barrier_eV": {"r²SCAN": 0.54, "r²SCAN+rVV10": 0.54, "PBEsol": 0.45, "HSE06": 0.48, "DD-PBE0": 0.53}, "methods_spread_percent_of_r²SCAN's": 17, "methods_agree_on_the_cells'_order": true, "rates": {"about": "log₁₀ of the rate a second of such a move, from each method's mean barrier, with an assumed prefactor of 10¹³ a second, no field, and the film and the charge unchanged. An error of 0.2 eV is 1.5 powers of ten at 400 °C.", "100 °C": {"r²SCAN": 5.7, "r²SCAN+rVV10": 5.7, "PBEsol": 6.9, "HSE06": 6.5, "DD-PBE0": 5.8, "r²SCAN's_slowest_and_fastest_cells": [1.5, 9.9]}, "400 °C": {"r²SCAN": 9.0, "r²SCAN+rVV10": 9.0, "PBEsol": 9.6, "HSE06": 9.4, "DD-PBE0": 9.0, "r²SCAN's_slowest_and_fastest_cells": [6.6, 11.3]}}, "by_cell": {"cell 1": {"search": "180 pulls and 3 bands met 56 sites and 13 converged saddles, in 4,652 force calls, of which the last 3,648 gained little or nothing.", "barrier_eV": {"r²SCAN": 0.23, "r²SCAN+rVV10": 0.23, "PBEsol": 0.15, "HSE06": 0.23, "DD-PBE0": 0.26}, "r²SCAN": {"lowest_site": {"film's_bonds_changed": "none", "neighbours_Å": "O 2.35, O 2.39", "guest's_Bader_charge_e": 0.11, "cell's_moment_μB": 1.0, "guest's_Hirshfeld_moment_μB": 0.66, "highest_filled_level": {"over_the_film's_valence_edge_eV": 4.35, "share_on_the_guest": 0.69}, "lowest_empty_level": {"over_the_film's_valence_edge_eV": 5.64, "share_on_the_guest": 0.52}, "film's_strain_energy_eV": 0.05, "atoms_within_3.6_Å_of_the_guest_xyz": "O 0.44 -0.99 -2.08; O -2.15 0.82 -0.66; Si -3.01 -0.26 -1.55; Si 1.92 -1.68 -2.28; O 2.75 1.99 0.47; Si -2.86 1.95 0.27; O 2.27 -2.49 -0.94; Si -0.69 -1.24 -3.23; O -0.05 -3.54 -0.12; O -2.07 -0.52 -2.85; O 0.57 3.28 1.38"}, "highest_top": {"distance_from_the_lowest_site_Å": 5.2, "film's_bonds_changed_since_then": "none", "neighbours_Å": "O 2.44", "guest's_Bader_charge_e": 0.15, "cell's_moment_μB": 1.0, "guest's_Hirshfeld_moment_μB": 0.59, "highest_filled_level": {"over_the_film's_valence_edge_eV": 4.41, "share_on_the_guest": 0.62}, "lowest_empty_level": {"over_the_film's_valence_edge_eV": 5.48, "share_on_the_guest": 0.51}, "film's_strain_energy_eV": 0.06, "atoms_within_3.6_Å_of_the_guest_xyz": "O 0.49 -2.32 -0.54; O -1.62 1.92 -1.20; O -2.37 0.87 1.37; O 2.65 -0.83 -0.71; O 0.96 2.40 1.65; Si -2.28 2.11 0.29; O 2.61 0.31 1.74; O -2.21 -2.25 -0.42; Si 2.09 -2.34 -0.88; Si -0.92 -3.00 -1.04; Si 3.45 0.09 0.36"}, "hops": [{"top_eV": 0.06, "top_is": "a site with next to no barrier beside it", "neighbours_at_the_top_Å": "none (the nearest is O at 3.19)", "next_site_eV": -0.01, "neighbours_there_Å": "O 2.19", "guest_moves_Å": 3.5, "film's_largest_move_Å": 0.1, "lesser_sites_passed": 2}, {"top_eV": 0.05, "neighbours_at_the_top_Å": "none (the nearest is O at 2.89)", "next_site_eV": 0.01, "neighbours_there_Å": "O 2.19", "guest_moves_Å": 1.7, "film's_largest_move_Å": 0.1, "lesser_sites_passed": 1}, {"top_eV": 0.07, "neighbours_at_the_top_Å": "O 2.56", "next_site_eV": 0.0, "neighbours_there_Å": "O 2.18", "guest_moves_Å": 1.9, "film's_largest_move_Å": 0.1}, {"top_eV": 0.23, "neighbours_at_the_top_Å": "O 2.44", "next_site_eV": 0.06, "neighbours_there_Å": "O 2.52", "guest_moves_Å": 4.7, "film's_largest_move_Å": 0.1, "lesser_sites_passed": 2}, {"top_eV": 0.11, "top_is": "the highest point of a pull or a band, as no saddle converged", "neighbours_at_the_top_Å": "none (the nearest is O at 2.69)", "next_site_eV": 0.03, "neighbours_there_Å": "O 2.16", "guest_moves_Å": 1.8, "film's_largest_move_Å": 0.1}, {"top_eV": 0.1, "top_is": "a site with next to no barrier beside it", "neighbours_at_the_top_Å": "none (the nearest is O at 2.86)", "next_site_eV": 0.1, "neighbours_there_Å": "none (the nearest is O at 2.86)", "guest_moves_Å": 1.9, "film's_largest_move_Å": 0.1}], "film's_bonds_changed_at_the_end": "none", "lasting_change_in_the_film_eV": 0.0}}, "cell 2": {"search": "253 pulls and 15 bands met 49 sites and 11 converged saddles, in 6,306 force calls, until nothing was left to try. It had gone on from a lower site that was found after it first ended.", "barrier_eV": {"r²SCAN": 0.85, "r²SCAN+rVV10": 0.85, "PBEsol": 0.75, "HSE06": 0.73, "DD-PBE0": 0.8}, "r²SCAN": {"lowest_site": {"film's_bonds_changed": {"broken": {"Si–O": 1}}, "neighbours_Å": "O 1.77, O 2.01, Si 2.23", "guest's_Bader_charge_e": 0.58, "cell's_moment_μB": 1.0, "guest's_Hirshfeld_moment_μB": 0.48, "highest_filled_level": {"over_the_film's_valence_edge_eV": 2.84, "share_on_the_guest": 0.4}, "lowest_empty_level": {"over_the_film's_valence_edge_eV": 4.09, "share_on_the_guest": 0.49}, "film's_strain_energy_eV": 5.13, "atoms_within_3.6_Å_of_the_guest_xyz": "O -1.38 -0.32 -1.07; O 1.53 1.29 0.22; Si 1.39 -1.68 0.48; O -0.26 2.84 -0.93; O 1.35 -2.60 -0.85; O 2.86 -0.94 0.61; Si 1.30 2.74 -0.52; Si 2.88 0.65 0.93; Si -2.22 -1.27 -1.99; O 1.20 -2.75 1.70; O -1.54 2.94 1.33"}, "highest_top": {"distance_from_the_lowest_site_Å": 1.0, "film's_bonds_changed_since_then": {"made": {"Si–O": 1}}, "neighbours_Å": "O 1.96, Si 2.31, O 2.35", "guest's_Bader_charge_e": 0.43, "cell's_moment_μB": 1.0, "guest's_Hirshfeld_moment_μB": 0.44, "highest_filled_level": {"over_the_film's_valence_edge_eV": 3.64, "share_on_the_guest": 0.48}, "lowest_empty_level": {"over_the_film's_valence_edge_eV": 4.87, "share_on_the_guest": 0.46}, "film's_strain_energy_eV": 2.43, "atoms_within_3.6_Å_of_the_guest_xyz": "O -0.27 -1.05 -1.63; Si 1.44 -1.70 -0.63; O 1.82 1.26 -0.79; O -1.20 2.55 0.35; O -1.00 -2.42 1.48; O -1.73 1.05 2.37; O 2.94 -1.00 -0.56; Si 3.11 0.54 -0.11; O 1.37 -2.79 0.61; Si -1.44 -1.44 -2.66; O 0.05 2.79 -1.93; O -3.13 -1.19 0.60; Si 1.62 2.68 -1.53; O 3.17 0.69 1.51"}, "hops": [{"top_eV": 0.85, "neighbours_at_the_top_Å": "O 1.96, Si 2.31, O 2.35", "next_site_eV": 0.39, "neighbours_there_Å": "O 2.12", "guest_moves_Å": 5.6, "film's_largest_move_Å": 1.4, "lesser_sites_passed": 5}, {"top_eV": 0.8, "neighbours_at_the_top_Å": "O 2.05", "next_site_eV": 0.34, "neighbours_there_Å": "O 2.09", "guest_moves_Å": 5.4, "film's_largest_move_Å": 0.1, "lesser_sites_passed": 2}, {"top_eV": 0.51, "neighbours_at_the_top_Å": "O 2.34", "next_site_eV": 0.41, "neighbours_there_Å": "O 2.23, Si 2.67", "guest_moves_Å": 2.4, "film's_largest_move_Å": 0.2}], "film's_bonds_changed_at_the_end": {"made": {"Si–O": 1}}, "lasting_change_in_the_film_eV": 0.0}}}, "run_times": ["further relaxations at one charge, in r²SCAN at the searches' cutoff, in our DFT code, 2 runs (109 atoms): 79 to 87 s each on one H200.", "a stretch of the search for hops, in r²SCAN at the searches' cutoff, in our DFT code, 2 runs (109 atoms): 771 to 814 s each on one H200.", "single points in r²SCAN, with the search for lower states, in our DFT code, 5 runs (108 to 109 atoms): 118 to 582 s each on 8 vCPUs (AMD EPYC, AMD EPYC 9755).", "single points in r²SCAN, then r²SCAN+rVV10, then PBEsol, with the search for lower states, in our DFT code, 6 runs (109 atoms): 150 to 201 s each on 8 vCPUs (AMD EPYC, AMD EPYC 9755).", "single points in HSE06, then DD-PBE0, with the search for lower states, in our DFT code, 4 runs (109 atoms): 24 to 26 s each on one H200.", "relaxations of the film with the guest taken out, in r²SCAN at the searches' cutoff, in our DFT code, 3 runs (108 atoms): 67 to 172 s each on 4 vCPUs (AMD EPYC, AMD EPYC 9755).", "a stretch of the search for hops, in r²SCAN at the searches' cutoff, in our DFT code (109 atoms): 340 s on one H100.", "single points in HSE06, then DD-PBE0, with the search for lower states, in our DFT code, 2 runs (109 atoms): 27 to 31 s each on one H100."]}